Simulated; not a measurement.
{"material": "amorphous SiO₂/largely crystalline HfO₂ with an oxide layer of 75% Mg and 25% B", "family": "dipole layers between amorphous silica and largely crystalline hafnia", "design": {"dopant": "Mg", "codopant": "B", "share": 25}, "added_cations_1e14_per_cm2": {"B": 1.81, "Mg": 5.44}, "method": "Learned potentials made this structure. NEP89 quenched the two films, and PET-MAD relaxed them, and then, with every mass set to 25 u, melted the middle of the stack at 5000 K, held it at 3200 K for 4.5 ps, cooled it to 1400 K in 9 ps and then to 100 K, and relaxed it. r²SCAN at 500 eV (PAW, Γ point, dipole correction) then relaxed it for up to 12 steps, towards 0.12 eV/Å. Atoms tagged 0 stayed where the potentials put them, and those tagged 2 moved as one body. The undoped stacks' and crystalline oxides' values were calculated beforehand in the DFT code, with the same PAW files. A threshold shift is the vacuum step of a blank, which is the same stack with a layer of HfO₂, less this stack's.", "check_against_measurements": "This method missed its check: for six elements, differences between mean shifts were 0.32 V off, where 0.25 was allowed and predicting no change gives 0.44. That supports a large change's direction, and not its size. The other quantities are unchecked.", "limits": "There is no silicon channel, gate metal or fixed charge, and the layer was put at the interface by hand. The potentials have no explicit long-range electrostatics. PET-MAD's energies favour large dipoles more than r²SCAN's do, so it probably exaggerates differences between layers. The slab's free faces can set its gap. The melt's height is fixed by an assumed volume for each oxide, which the added thickness mostly repeats.", "note": "This is one small glass. Its step scatters from glass to glass by 0.6 to 1.2 V, depending on the layer, so only the mean of many is a prediction. A state's shares are as the DFT code divides it among the atoms, and another division would give other shares.", "zero_of_the_shifts": "The blank only adds HfO₂ to HfO₂, which should shift nothing, yet its vacuum step lies 0.26 ± 0.05 V from that of the stack with no layer, for an unknown cause. So the zero of these shifts is unsure by about that much, and those from the blank were mostly more negative than the measured ones. This layer's mean shift is negative from the blank and positive from the stack with no layer, so the calculation doesn't show which way it moves a threshold.", "threshold_shift_of_all_cells_V": {"mean": -0.248, "standard_error": 0.075, "cells": 127, "mean_from_the_stack_with_no_layer": 0.017}, "r2SCAN": {"vacuum_step_hafnia_less_silica_eV": -1.418, "slab_gap_eV": 3.958, "highest_filled_state_shares": {"Si": 0.03, "O": 0.94, "Hf": 0.0, "B": 0.0, "Mg": 0.03}, "lowest_empty_state_shares": {"Si": 0.0, "O": 0.4, "Hf": 0.6, "B": 0.0, "Mg": 0.0}, "threshold_shift_V": -0.415, "largest_force_left_eV_per_angstrom": 0.095, "dopants": {"B": {"effective_coordination_number": 2.48, "oxygen_bond_angstrom": 1.313, "share_of_its_oxygens_on_Si": 0.4, "share_of_its_oxygens_on_Hf": 0.2}, "Mg": {"effective_coordination_number": 3.79, "oxygen_bond_angstrom": 1.991, "share_of_its_oxygens_on_Si": 0.57, "share_of_its_oxygens_on_Hf": 0.57}}, "Si_O_Si_bridges": 40, "oxygens_on_one_Si": 16, "O_O_bonds": 0}, "structure_from_the_learned_potentials": {"cell_angstrom": [10.5, 10.5, 28.0], "elements": "Si O O O O Si O Si O O O O O O O O Si O O O O Si Si O Si Si Si Si O O O O O O O O O Si O O O Si Si O O O Si O Si Si Si Si O O Si O O O O O O O Si Si O O Si Si O Si O O Hf O O O Hf O O Hf O Hf Hf Hf O O O Hf Hf Hf O O O O O O O O O O O Hf O Hf Hf O O O Hf Hf O Hf O Hf O O O O O Hf Hf O O O O O Hf O O O O Hf Hf O Hf O O O O O O O Hf Hf O O O B Mg O O O Mg O O Mg Mg Mg Mg B O", "tags": "11111001100110100000000001110111011111111100100110011011011010110000000121211111112121121212121212212222112111111121222221222111221221112222122211111111111111111", "positions_angstrom": [[1.322, 9.367, 11.101], [6.163, 4.228, 11.482], [8.066, 9.318, 12.546], [1.038, 7.838, 10.637], [4.132, 0.108, 10.204], [8.188, 0.898, 6.654], [1.486, 5.811, 5.005], [3.78, 0.092, 11.822], [0.579, 5.571, 11.978], [5.612, 6.841, 7.002], [10.018, 4.666, 8.264], [8.016, 3.178, 9.77], [3.598, 6.35, 15.714], [2.063, 1.444, 7.625], [8.874, 9.078, 10.056], [3.98, 1.221, 5.676], [5.26, 0.381, 6.247], [0.76, 6.857, 7.32], [5.217, 0.581, 7.848], [10.128, 4.132, 5.758], [8.543, 2.496, 6.981], [6.962, 6.324, 7.8], [1.515, 7.2, 5.914], [6.756, 0.891, 5.842], [4.861, 9.972, 8.956], [1.502, 6.351, 10.952], [9.306, 2.266, 10.26], [6.788, 1.618, 14.781], [9.312, 0.175, 5.68], [2.714, 2.052, 15.28], [8.542, 5.299, 11.203], [3.02, 6.321, 11.623], [3.102, 7.544, 6.128], [0.023, 9.833, 11.957], [5.012, 10.217, 12.749], [2.686, 9.318, 11.935], [6.278, 9.396, 9.561], [10.38, 1.072, 16.058], [1.482, 10.333, 9.818], [10.302, 1.683, 9.089], [6.689, 5.483, 9.2], [5.912, 3.885, 13.051], [1.259, 4.335, 5.718], [4.125, 8.691, 8.263], [1.657, 5.581, 9.56], [7.865, 5.227, 6.935], [2.407, 1.551, 5.995], [9.446, 4.35, 13.572], [9.762, 4.592, 12.067], [0.943, 5.465, 8.142], [9.067, 4.085, 7.013], [7.736, 9.153, 8.924], [6.362, 5.142, 14.044], [0.387, 9.993, 7.544], [8.996, 9.95, 11.402], [10.164, 3.217, 11.252], [1.448, 0.438, 5.299], [8.678, 1.003, 11.071], [1.138, 4.695, 17.177], [7.754, 7.709, 8.233], [7.693, 2.663, 15.674], [8.077, 10.421, 7.999], [7.343, 4.557, 10.384], [3.846, 0.945, 15.716], [0.643, 8.482, 5.362], [5.111, 9.277, 5.923], [0.287, 9.986, 5.921], [4.492, 8.036, 6.806], [2.027, 2.975, 5.261], [0.948, 0.635, 8.545], [1.867, 4.512, 7.222], [5.226, 1.602, 15.262], [8.462, 9.753, 21.456], [8.855, 4.542, 17.336], [4.582, 9.746, 22.943], [6.041, 2.859, 19.197], [10.235, 0.952, 18.959], [6.533, 1.06, 17.565], [9.149, 0.802, 17.192], [2.45, 6.298, 17.382], [6.148, 7.536, 14.321], [5.052, 7.987, 18.94], [0.628, 0.992, 22.553], [2.384, 9.635, 17.657], [7.347, 1.004, 21.173], [8.784, 6.25, 19.266], [6.082, 9.731, 19.139], [5.879, 0.999, 22.567], [7.565, 6.329, 17.529], [3.22, 6.238, 21.462], [3.524, 9.835, 19.332], [1.773, 9.74, 22.981], [6.084, 6.256, 19.009], [4.582, 6.241, 22.944], [3.519, 6.149, 19.18], [1.774, 6.237, 22.981], [3.542, 9.867, 15.623], [7.027, 6.253, 22.995], [1.777, 2.738, 22.98], [0.784, 2.735, 18.854], [4.632, 4.497, 20.979], [0.63, 7.99, 22.558], [4.628, 0.994, 20.981], [0.629, 4.49, 22.557], [2.036, 2.864, 17.214], [3.725, 8.1, 17.486], [4.585, 2.749, 22.936], [6.223, 4.535, 17.198], [7.453, 2.902, 17.704], [10.248, 7.954, 18.841], [10.346, 0.059, 14.879], [4.972, 1.088, 18.962], [3.629, 4.177, 17.153], [10.247, 4.581, 18.837], [9.875, 1.004, 20.97], [3.503, 2.752, 19.323], [9.879, 7.998, 20.974], [4.632, 7.989, 20.984], [9.832, 9.753, 22.928], [5.879, 4.5, 22.569], [8.465, 6.253, 21.462], [6.688, 2.475, 13.371], [7.35, 8.001, 21.176], [7.028, 2.751, 22.989], [7.025, 9.751, 22.986], [1.222, 7.993, 17.251], [4.817, 4.463, 18.831], [8.742, 9.849, 19.312], [2.101, 0.99, 21.165], [9.833, 6.248, 22.935], [8.776, 2.675, 19.274], [8.463, 2.754, 21.458], [3.218, 9.74, 21.464], [6.314, 8.106, 17.17], [7.525, 9.761, 17.654], [8.841, 8.081, 17.392], [9.877, 4.501, 20.973], [2.106, 7.988, 21.172], [7.35, 4.506, 21.178], [2.102, 4.489, 21.167], [0.835, 9.723, 19.108], [9.835, 2.749, 22.93], [5.881, 7.997, 22.571], [3.218, 2.741, 21.459], [2.974, 1.42, 12.129], [0.133, 2.66, 15.918], [1.134, 0.778, 17.15], [4.141, 6.94, 11.586], [8.832, 9.698, 14.248], [3.669, 1.114, 17.371], [0.822, 6.266, 19.084], [7.82, 6.243, 15.485], [4.639, 8.071, 15.624], [4.379, 3.855, 13.596], [7.347, 0.118, 15.004], [4.659, 4.722, 15.464], [6.192, 8.758, 12.721], [2.905, 2.67, 13.432], [9.191, 4.016, 15.371], [6.819, 6.367, 14.575], [5.27, 7.427, 11.573]]}, "structure_after_r2SCAN": {"cell_angstrom": [10.5, 10.5, 28.0], "elements": "Si O O O O Si O Si O O O O O O O O Si O O O O Si Si O Si Si Si Si O O O O O O O O O Si O O O Si Si O O O Si O Si Si Si Si O O Si O O O O O O O Si Si O O Si Si O Si O O Hf O O O Hf O O Hf O Hf Hf Hf O O O Hf Hf Hf O O O O O O O O O O O Hf O Hf Hf O O O Hf Hf O Hf O Hf O O O O O Hf Hf O O O O O Hf O O O O Hf Hf O Hf O O O O O O O Hf Hf O O O B Mg O O O Mg O O Mg Mg Mg Mg B O", "tags": "11111001100110100000000001110111011111111100100110011011011010110000000121211111112121121212121212212222112111111121222221222111221221112222122211111111111111111", "positions_angstrom": [[1.39, 9.459, 11.147], [6.334, 4.455, 11.524], [8.126, 9.521, 12.665], [1.203, 7.907, 10.709], [4.154, 0.118, 10.215], [8.188, 0.898, 6.654], [1.486, 5.811, 5.005], [3.875, 0.235, 11.85], [0.748, 5.597, 11.991], [5.612, 6.841, 7.002], [10.018, 4.666, 8.264], [8.07, 3.243, 9.788], [3.66, 6.918, 15.705], [2.063, 1.444, 7.625], [8.826, 9.111, 10.128], [3.98, 1.221, 5.676], [5.26, 0.381, 6.247], [0.76, 6.857, 7.32], [5.217, 0.581, 7.848], [10.128, 4.132, 5.758], [8.543, 2.496, 6.981], [6.962, 6.324, 7.8], [1.515, 7.2, 5.914], [6.756, 0.891, 5.842], [4.861, 9.972, 8.956], [1.628, 6.4, 10.94], [9.365, 2.336, 10.27], [6.894, 2.07, 14.921], [9.312, 0.175, 5.68], [2.805, 2.617, 15.213], [8.729, 5.438, 11.036], [3.185, 6.322, 11.517], [3.102, 7.544, 6.128], [0.06, 9.884, 11.963], [5.096, 10.286, 12.757], [2.701, 9.555, 12.044], [6.275, 9.391, 9.558], [10.423, 1.712, 16.015], [1.513, 10.364, 9.82], [10.325, 1.712, 9.088], [6.703, 5.511, 9.197], [6.098, 4.212, 13.107], [1.259, 4.335, 5.718], [4.125, 8.691, 8.263], [1.672, 5.632, 9.543], [7.865, 5.227, 6.935], [2.407, 1.551, 5.995], [9.391, 4.593, 13.488], [9.854, 4.714, 12.01], [0.943, 5.465, 8.142], [9.067, 4.085, 7.013], [7.739, 9.154, 8.935], [6.593, 5.471, 14.06], [0.387, 9.993, 7.544], [9.031, 10.03, 11.438], [10.226, 3.293, 11.259], [1.448, 0.438, 5.299], [8.742, 1.081, 11.087], [1.213, 5.343, 17.146], [7.754, 7.709, 8.233], [7.76, 3.201, 15.723], [8.077, 10.421, 7.999], [7.462, 4.664, 10.364], [3.891, 1.507, 15.732], [0.643, 8.482, 5.362], [5.111, 9.277, 5.923], [0.287, 9.986, 5.921], [4.492, 8.036, 6.806], [2.027, 2.975, 5.261], [0.948, 0.635, 8.545], [1.867, 4.512, 7.222], [5.312, 2.066, 15.296], [8.62, 10.388, 21.452], [8.953, 5.138, 17.368], [4.739, 10.381, 22.939], [6.174, 3.5, 19.218], [10.352, 1.572, 18.947], [6.611, 1.702, 17.591], [9.236, 1.47, 17.198], [2.534, 6.926, 17.381], [6.219, 7.825, 14.369], [5.166, 8.605, 18.918], [0.786, 1.627, 22.549], [2.487, 10.252, 17.657], [7.505, 1.639, 21.169], [8.91, 6.895, 19.247], [6.201, 10.334, 19.095], [6.037, 1.634, 22.563], [7.676, 6.942, 17.534], [3.377, 6.872, 21.458], [3.656, 10.459, 19.323], [1.93, 10.374, 22.977], [6.211, 6.879, 19.006], [4.74, 6.876, 22.94], [3.637, 6.761, 19.167], [1.932, 6.872, 22.977], [3.572, 10.438, 15.637], [7.185, 6.888, 22.991], [1.935, 3.373, 22.976], [0.924, 3.35, 18.796], [4.79, 5.132, 20.975], [0.788, 8.625, 22.554], [4.786, 1.629, 20.977], [0.787, 5.124, 22.553], [2.056, 3.494, 17.09], [3.815, 8.705, 17.479], [4.743, 3.384, 22.932], [6.319, 5.155, 17.192], [7.568, 3.526, 17.749], [10.348, 8.596, 18.818], [10.307, 0.721, 14.817], [5.063, 1.724, 18.957], [3.709, 4.736, 17.137], [10.376, 5.205, 18.83], [10.032, 1.639, 20.966], [3.674, 3.369, 19.358], [10.037, 8.633, 20.97], [4.79, 8.624, 20.98], [9.99, 10.388, 22.924], [6.036, 5.134, 22.565], [8.623, 6.888, 21.458], [6.819, 2.774, 13.434], [7.508, 8.636, 21.172], [7.186, 3.385, 22.985], [7.182, 10.386, 22.982], [1.31, 8.616, 17.243], [4.914, 5.069, 18.815], [8.875, 10.474, 19.281], [2.259, 1.624, 21.161], [9.991, 6.882, 22.931], [8.922, 3.304, 19.293], [8.621, 3.389, 21.454], [3.376, 10.375, 21.46], [6.411, 8.691, 17.128], [7.608, 10.389, 17.594], [8.94, 8.704, 17.348], [10.034, 5.136, 20.969], [2.263, 8.623, 21.168], [7.507, 5.141, 21.174], [2.259, 5.124, 21.163], [0.963, 10.358, 19.098], [9.993, 3.384, 22.926], [6.038, 8.632, 22.567], [3.375, 3.376, 21.455], [3.246, 1.658, 12.141], [0.201, 3.302, 15.887], [1.196, 1.371, 17.068], [4.324, 6.903, 11.541], [8.86, 10.156, 14.317], [3.712, 1.727, 17.373], [0.937, 6.905, 19.077], [8.022, 6.664, 15.468], [4.728, 8.622, 15.594], [4.544, 4.278, 13.59], [7.438, 0.564, 15.259], [4.706, 5.274, 15.433], [6.284, 8.856, 12.668], [3.116, 3.033, 13.322], [9.167, 4.668, 15.338], [6.98, 6.715, 14.592], [5.438, 7.42, 11.588]]}, "run_times": ["melt and quench of 2 cells with the learned potential PET-MAD, 64 runs (161 atoms): 2,740 to 5,607 s each on 4 vCPUs (AMD EPYC, Intel Xeon).", "r²SCAN relaxation, 128 runs (161 atoms): 110 to 922 s each on 16 vCPUs (AMD EPYC, Intel Xeon).", "HSE06 single point, 4 runs (161 atoms): 529 to 701 s each on 16 vCPUs (AMD EPYC, Intel Xeon)."]}